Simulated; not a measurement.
{"formula": "Ba8Al10O5(BO3)12", "space_group": "P-1", "property": "surface energy and band edges", "of": {"face": "(1 0 1)", "termination": "2 Al (out of Al2O3B3), with 2 O (out of O3B) at 0.18 Å, 2 O at 0.34 Å, OB (out of O3B) at 1.08 Å, O3B3 (out of Al2O3B3) at 1.37 Å and O at 1.83 Å beneath it as cut"}, "method": {"name": "r²SCAN on a slab, with HSE06 for the band edges that are marked so", "program": "dft", "known_error": "In our tests on ten faces, ionisation energies were on average 0.4 eV off in HSE06 and 0.8 in r²SCAN, and up to 1.1 and 1.7 too low (MgO), and seven faces' affinities 0.3 and 0.4 eV off on average, and up to 0.9 and 1.2; the surface energy is untested."}, "notes": ["The band edges are the crystal's own, and leave out the face's states in the gap.", "The cut isn't flat, but goes round some atoms.", "The cut breaks 16.6 Ba–O (2.76 to 3.14 Å) and 5.0 Al–O (1.77 to 1.97 Å) bonds per nm², for the two new faces together.", "The slab is bare and stoichiometric. A learned potential (PET-OMat) chose its cut and starting positions, from which r²SCAN relaxed it, with its middle held. A reconstruction may have been missed.", "The remaining notes are on the crystal's structure and ground state.", "The gap in r²SCAN is typically 20 to 30% too narrow, by our tests."], "caution": "Some of these results are doubtful; see the notes after them.", "values": {"surface_energy_J_per_m2": 0.83, "ionisation_energy_eV": 7.15, "electron_affinity_eV": 2.02, "ionisation_energy_hse06_eV": 7.99, "electron_affinity_hse06_eV": 1.75, "gap_at_face_eV": 4.63, "filled_surface_states_above_valence_top_eV": 0.5, "tensile_surface_stress_averaged_over_directions_N_per_m": 0.2, "outer_atoms_move_out_from_slab_middle_A": {"Al": {"least": -0.96, "greatest": -0.75}}}, "structure": {"cell": {"a": 9.255, "b": 9.823, "c": 11.109, "alpha": 76.17, "beta": 73.37, "gamma": 78.04}, "sites": [["Ba", "2i", 0.2764, 0.448, 0.8558], ["Ba", "2i", 0.2891, 0.5565, 0.443], ["Ba", "2i", 0.2897, 0.072, 0.4465], ["Ba", "2i", 0.3041, 0.9251, 0.8476], ["Al", "2i", 0.0481, 0.1605, 0.0073], ["Al", "2i", 0.0797, 0.292, 0.7068], ["Al", "2i", 0.0839, 0.7888, 0.7035], ["Al", "2i", 0.3696, 0.863, 0.2045], ["Al", "2i", 0.3973, 0.3659, 0.1866], ["B", "2i", 0.0605, 0.9243, 0.3369], ["B", "2i", 0.0685, 0.426, 0.3344], ["B", "2i", 0.3195, 0.151, 0.0915], ["B", "2i", 0.3823, 0.6585, 0.0601], ["B", "2i", 0.401, 0.2154, 0.6562], ["B", "2i", 0.4035, 0.7153, 0.645], ["O", "1a", 0, 0, 0], ["O", "2i", 0.0344, 0.562, 0.3595], ["O", "2i", 0.0372, 0.0622, 0.3529], ["O", "2i", 0.053, 0.6355, 0.6663], ["O", "2i", 0.0594, 0.1353, 0.6659], ["O", "2i", 0.0593, 0.2857, 0.8665], ["O", "2i", 0.0746, 0.7686, 0.8643], ["O", "2i", 0.2041, 0.8472, 0.3304], ["O", "2i", 0.214, 0.3568, 0.3209], ["O", "2i", 0.2408, 0.1173, 0.0185], ["O", "2i", 0.2741, 0.3138, 0.6346], ["O", "2i", 0.2756, 0.8153, 0.6274], ["O", "2i", 0.3243, 0.2898, 0.0887], ["O", "2i", 0.3624, 0.7981, 0.0747], ["O", "2i", 0.3814, 0.554, 0.1672], ["O", "2i", 0.3953, 0.0429, 0.1674], ["O", "2i", 0.4039, 0.6351, 0.939], ["O", "2i", 0.4217, 0.5838, 0.6215], ["O", "2i", 0.4371, 0.0916, 0.6162], ["O", "2i", 0.4831, 0.2482, 0.7308], ["O", "2i", 0.4957, 0.2475, 0.3013]], "relaxed_in": "r²SCAN", "starting_structure": "a calculated one from the Materials Project", "slab": {"atoms": 213, "thickness_A": 23.2, "surface_cell": {"a": 9.82, "b": 12.26, "gamma": 86.5}}}, "ground_state": {"method": "r²SCAN", "program": "dft", "energy_above_hull_meV_per_atom": 0, "magnetic_order": "none"}, "notes_on_the_results": {"notes": ["Relaxing moves Al atoms by up to 1.1 Å, so the values are of a face that has rearranged, and may no longer end as it was cut."]}, "run_times": {"this_property": ["The learned potential PET-OMat, first guess at the structure, which DFT may not use (71 atoms): 28 s on 4 vCPUs (AMD EPYC).", "The learned potential PET-OMat, screening and relaxations of candidate slabs, 6 runs: from 10 s (at most 128 atoms) to 38 min (at most 200 atoms, 10 faces) on 16 vCPUs (AMD EPYC), summing to 58 min.", "r²SCAN relaxation in a fixed cell, 6 runs (4 k-points, cell with vacuum): from 49 s (71 atoms, 12 steps) to 2.5 min (213 atoms, 6 steps) on 16 vCPUs (AMD EPYC), summing to 9.4 min.", "r²SCAN single point, 12 runs: from 15 s (71 atoms, 24 k-points) to 1.9 min (213 atoms, 6 k-points, cell with vacuum) on 16 vCPUs (AMD EPYC), summing to 9.6 min.", "r²SCAN single point with band energies, 5 runs: from 12 s (71 atoms, 8 k-points, bands at 1 k-point) to 4.5 min (213 atoms, 6 k-points, bands at 14 k-points, cell with vacuum) on 16 vCPUs (AMD EPYC), summing to 11 min.", "HSE06 single point with band energies (71 atoms, 6 k-points, bands at 3 k-points): 40 s on 32 vCPUs (AMD EPYC).", "HSE06 single point, 3 runs (cell with vacuum): from 85 s (71 atoms, 4 k-points) to 4.3 min (142 atoms, 4 k-points) on 16 vCPUs (AMD EPYC), summing to 8.1 min.", "Together these used 26 vCPU-hours.", "These runs were for 3 cuts of its faces together."]}}